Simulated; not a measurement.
{"formula": "AgGaI3Br", "space_group": "P1", "property": "orbital make-up of the electronic states", "method": {"name": "r²SCAN+rVV10, with Löwdin's projections of the states", "program": "our DFT code", "known_error": "In our tests on 61 crystals, our DFT code and VASP agreed within 0.05 eV on a centre and 1 point on a share nine times in ten, but another choice of orbitals often changes a share by 10 to 60% of itself, and typically moves a centre by 0.1 eV, or by 0.3 for an early metal's d and 0.7 for a metal's p."}, "notes": ["Our DFT code projects the states on free atoms' orbitals, made orthogonal by Löwdin's method, and our own script averages over energy, so counts and shares are approximate.", "A shell's centre is the mean energy of the middle 80% of its filled states, over all its element's atoms, and its marks are the means around their 10% and 90% points. Its count includes its share of the bonds, so a formally empty shell has one too.", "The shares of the highest filled and the lowest empty state are means over any states that are degenerate with them. Those within 0.3 eV can differ, since a flatter band nearby can outweigh that state.", "The rest of the states lies in shells that aren't named, such as most elements' outer s, or in no orbital, as between the atoms. Most metals' empty p shells aren't projected on, so their neighbours' counts and shares take in part of that weight.", "These states are calculated without spin–orbit coupling, which would split Br 4p and I 5p.", "The remaining notes are on the crystal's structure and ground state.", "r²SCAN+rVV10 puts Cu's and Ag's filled d levels too high, so such a compound's gap is typically 1 to 2 eV too narrow, and can close.", "With spin–orbit coupling a gap in r²SCAN+rVV10 is usually too narrow, so it needn't be nearer the real one than the gap without."], "structure": {"cell": {"a": 6.193, "b": 6.215, "c": 7.184, "alpha": 64.14, "beta": 64.51, "gamma": 88.51}, "sites": [["Ag", "1a", 0, 0, 0], ["Ga", "1a", 0.7571, 0.2561, 0.5003], ["I", "1a", 0.1452, 0.1595, 0.2463], ["I", "1a", 0.4216, 0.8725, 0.7406], ["I", "1a", 0.6103, 0.6028, 0.2541], ["Br", "1a", 0.8457, 0.3733, 0.7358]], "relaxed_in": "r²SCAN+rVV10", "starting_structure": "a calculated one from the Open Quantum Materials Database"}, "values": {"filled_shells": {"Ag 4d": {"electrons_per_atom": 9.9, "centre_eV": -2.46, "lower_mark_eV": -3.4, "upper_mark_eV": -0.7}, "Ga 4s": {"electrons_per_atom": 1.1, "centre_eV": -7.09, "lower_mark_eV": -13.2, "upper_mark_eV": -5.3}, "Ga 4p": {"electrons_per_atom": 1.8, "centre_eV": null, "lower_mark_eV": null, "upper_mark_eV": -1.8}, "I 5p": {"electrons_per_atom": 5.2, "centre_eV": -1.72, "lower_mark_eV": -3.8, "upper_mark_eV": -0.3}, "Br 4p": {"electrons_per_atom": 5.4, "centre_eV": -2.34, "lower_mark_eV": -4.3, "upper_mark_eV": -0.8}}, "shares_within_0.3_eV_of_the_valence_band_top_percent": {"I 5p": 74, "Ag 4d": 17, "Br 4p": 6, "Ga 4p": 1, "the rest": 1}, "shares_within_0.3_eV_of_the_conduction_band_bottom_percent": {"Ga 4s": 40, "I 5p": 38, "Br 4p": 9, "Ag 4d": 1, "Ga 4p": 1, "the rest": 12}, "shares_of_the_highest_filled_state_percent": {"I 5p": 84, "Ag 4d": 14, "Br 4p": 1, "the rest": 1}, "shares_of_the_lowest_empty_state_percent": {"Ga 4s": 36, "I 5p": 30, "Br 4p": 7, "the rest": 26}}, "ground_state": {"method": "r²SCAN+rVV10", "program": "our DFT code", "energy_above_hull_meV_per_atom": 2, "magnetic_order": "none"}, "notes_on_the_results": {"notes": ["Part of Ga 4p lies far down, among the s bands, which pull its lower mark down to −12.9 eV, and can pull its centre too, which comes out at −5.48 eV, so neither is given as a value.", "Energies are from the valence-band top, and states are counted down to −12 eV, or −17 for Ga 4s, Ga 4p, I 5p and Br 4p. A shell may have gaps between its marks, so its centre is a mean and needn't be a level. Weight in a distant band can pull a mark far out, and the centre too."]}, "run_times": {"this_property": ["Our DFT code, r²SCAN+rVV10 single point with density of states (6 atoms, 5×5×5 k-mesh, 10×10×10 k-mesh for the density of states): 67 s on 16 vCPUs (Intel Xeon)."]}}